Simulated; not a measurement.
{"formula": "TbHoNCl3", "space_group": "C2/m", "property": "refractive index and optical absorption", "method": {"name": "r²SCAN+rVV10 by independent particles, moved to HSE06's gap, without excitons, local fields, phonons or spin–orbit coupling", "program": "our DFT code", "known_error": "We have no test with 4f electrons held in the core, and in our tests on 54 other crystals with direct gaps over 1.2 eV, it missed the refractive index measured below the gap by 3% on average."}, "notes": ["The 4f electrons of Tb and Ho are held in the core, so every transition from or to them is missing, and the real crystal can absorb light below these onsets.", "The onsets share the error of HSE06's gap. In our tests on six semiconductors with 4f electrons in the core, HSE06's gap was narrower than the measured one, mostly an edge of absorption, by 0.35 eV on average and by up to 0.6.", "Coordinates of k are in the reciprocal axes of the conventional cell.", "The remaining notes are on the crystal's structure and ground state.", "Tb and Ho are calculated as trivalent, with their 4f electrons held in the core, so those moments and levels are left out. Their PAW files are pslibrary's, regenerated with an added f projector that was set by agreement with VASP.", "The gap in r²SCAN+rVV10 is usually too narrow, but the 4f levels that are left out, above all Pr's and Tb's, can really lie inside a wide gap, and make the real one narrower still."], "caution": "The crystal's structure or ground state is in some doubt; see the notes after the results.", "structure": {"cell": {"a": 15.348, "b": 3.811, "c": 10.32, "beta": 118.89}, "sites": [["Tb", "4i", 0.1367, 0, 0.294], ["Ho", "4i", 0.411, 0, 0.0485], ["N", "4i", 0.4247, 0, 0.844], ["Cl", "4i", 0.0545, 0, 0.7443], ["Cl", "4i", 0.2272, 0, 0.113], ["Cl", "4i", 0.3397, 0, 0.4836]], "relaxed_in": "r²SCAN+rVV10", "starting_structure": "a calculated one from the Open Quantum Materials Database"}, "values": {"refractive_index_at_long_wavelengths": 2.0, "electronic_permittivity": 4.01, "refractive_index_at_589_nm": 2.05, "refractive_index_at_589_nm_by_polarisation": {"at 25° from a": 2.01, "along b": 2.07, "at 54° from c": 2.08}, "birefringence_at_long_wavelengths": 0.058, "birefringence_at_589_nm": 0.066, "abbe_number": 28, "onset_of_direct_absorption_at_1_per_μm_eV": 3.86, "onset_above_band_gap_eV": 0.82, "onset_of_direct_absorption_at_10_per_μm_eV": 4.61, "direct_absorption_at_589_nm_per_μm": 0, "efficiency_of_an_ideal_solar_cell_0.5_μm_thick_by_direct_absorption_percent": 0.1}, "ground_state": {"method": "r²SCAN+rVV10", "program": "our DFT code", "energy_above_hull_meV_per_atom": 4, "magnetic_order_without_4f_moments": "none"}, "notes_on_the_results": {"notes": ["Every transition is moved up by 0.79 eV, which makes the least direct gap 3.80 eV, as in HSE06. The band gap in HSE06 is 3.04 eV, and without phonons nothing is absorbed between the two.", "The transition across r²SCAN+rVV10's least direct gap, at the zone-boundary point k = (1, 0, 0), is forbidden or nearly so: its Kane energy 2|p|²/m is under 0.01 eV. The first transition at that point whose mean Kane energy is 1 eV or more lies 0.62 eV higher.", "Some polarisation reaches 1 per μm at 3.81 eV, and at 4.04 eV all of them do, a spread of 0.23 eV. The first polarisation lies at 5° from a and the last at 49° from c, 64° apart.", "Up to 11 eV, the mean ε₂, smoothed by 0.1 eV, has peaks of 1.3 at 4.7 eV, 4.1 at 6.6 eV and 6.1 at 9.7 eV.", "Sunlight (AM1.5G) offers 1.7 mA/cm² above the band gap of 3.04 eV, of which a film 500 nm thick on a mirror, with no reflection at its front, absorbs 0.1 by direct transitions. With only the radiative loss of a perfect absorber with that gap, a film's efficiency would be 0.1%. With so indirect a gap a real film also absorbs with a phonon's help, as silicon does, and could be far more efficient.", "The remaining notes are on the crystal's structure and ground state.", "The crystal's strongest bonds, judged by their lengths, formed layers before its relaxation, and now form a three-dimensional network."]}, "run_times": {"this_property": ["Our DFT code, HSE06 single point with band energies (12 atoms, 36 k-points, bands at 3 k-points): 86 s on 16 vCPUs (Intel Xeon).", "Our DFT code, r²SCAN+rVV10 single point with independent-particle optics (12 atoms, 81 k-points, 118 bands, k·p interpolation between the k-points): 99 s on 4 vCPUs (Intel Xeon).", "Our DFT code, r²SCAN+rVV10 single point with independent-particle optics (12 atoms, 81 k-points, 1 k-point for the optics, 44 empty bands): 41 s on 4 vCPUs (Intel Xeon).", "Together these used 32 vCPU-minutes."]}}